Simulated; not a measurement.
{"property": "capture of carriers at a defect's level", "host": "Hf₀.₅Zr₀.₅O₂ in hafnia's polar orthorhombic form, with Hf and Zr in alternate (001) planes", "formula": "HfZrO4", "space_group": "Pc", "defect": "an interstitial H next to an interstitial H", "symbol": "H_i–H_i", "level": "(+2/+1)", "series": ["Capture at the levels of H_i–H_i in Hf₀.₅Zr₀.₅O₂ in hafnia's polar orthorhombic form, with Hf and Zr in alternate (001) planes", "Capture at the (+2/+1) level of H_i in Hf₀.₅Zr₀.₅O₂ in hafnia's polar orthorhombic form, with Hf and Zr in alternate (001) planes, alone and with a neighbouring defect"], "method": "Every value is calculated by DFT, and not measured, in our plane-wave PAW DFT code. Each is under its method's name: the screened hybrid HSE06; DD-r²SCAN, which is r²SCAN with a share of 1/ε∞ = 0.205 of unscreened exact exchange; the middle-range hybrid HISS; or plain r²SCAN, whose gap is too narrow. The cell has 144 sites, on r²SCAN's lattice, with one mean-value k-point and smooth cutoffs centred on 510 eV (HSE06 and HISS) and 540 eV (DD-r²SCAN and r²SCAN). Each charge's start came from a search of many sites, shapes and spins in r²SCAN and HSE06, on an earlier build. HSE06 relaxed those starts. To find two states that a downhill path joins, one charge's structure is then given the other charge and relaxed. Each method relaxed both states at those spins, and followed each along the line through the minima, with closed shells kept unpolarised. Lower electronic states were searched for at both minima's structures, and not at the other points. The points take a looser SCF tolerance than the default, which moved a test's energy by under 0.2 meV. Where the carrier leaves its orbital on the defect, the difference of the two curves is extended as a straight line. Levels have Kumagai and Oba's correction (Phys. Rev. B 89, 195205), and count from that method's own band edges. The ions beyond the cell are added, as a second vibration that a point charge displaces, to the relaxation energies, Huang–Rhys factors, light, barriers and cross-sections. Cross-sections follow Alkauskas, Yan and Van de Walle (Phys. Rev. B 90, 075202), on each method's anharmonic curves. All take HSE06's electron–phonon coupling with the bands within 26 meV of the edge, uncorrected for the cell's charge, and a point charge's Sommerfeld factor at HSE06's harmonic mean mass. That analysis is by our own code. There is no spin–orbit coupling, dispersion term, vibrational entropy or narrowing of the gap by vibrations.", "lab_check": {"result": "This kind missed most of the marks that were set before it was compared with measurements. Only its levels passed. The figures are HSE06's, mostly for Si, Ge and GaN, and no gate oxide or silicon nitride was checked.", "levels": "Passed in HSE06 and DD-r²SCAN, and missed in the other two. 55 of 57 were found, and missed by 0.13 eV on average (10% of the gap), and by up to 0.67. DD-r²SCAN's missed by 0.13, HISS's by 0.18 and r²SCAN's by 0.28. Differences within a host missed by 0.14 eV, which is 90% of their mean size, though those over 0.2 eV had the right sign in 93% of pairs. The only three in oxides (Ga₂O₃ and ZnO) were all about 0.4 eV too shallow (34 to 71% of their depth). HSE06's gaps of GaN and AlN are 8% too narrow, and the other hybrids' 5 to 16% too wide. Oxides' gaps may be further off.", "relaxation_energies": "Missed. 20 were too large by 0.17 eV on average (53% of the measured mean), as an offset and not a factor, and the other hybrids' were larger still. In GaN about 0.07 eV of that comes from how the measured ones are defined. Changes within a host were good to 28%, and those over 0.1 eV had the right sign in 96% of pairs. Ten phonon energies were 37% too low, largely as they leave out the ions beyond the cell.", "light": "Missed. All 16 energies were too low, by 0.45 eV on average (17%; DD-r²SCAN's missed by 12% and HISS's by 11%) and by up to 1.3 in ZnO, though changes over 0.2 eV within a host all had the right sign. Ten widths in GaN were within 11% on average, but their order was unreliable.", "cross_sections": "Missed badly. 30 of 44 got a value. The 16 that release under three times their relaxation energy were off by a median factor of 10, and by up to 10⁵. The other 14 were off by a median factor of about 6,000, and by up to 10¹⁰ or more, nearly all too low, as were all 7 at attractive centres.", "barriers": "Missed. The cross-sections' own had a value for only 11, which missed by 0.02 eV on average, or as much as their size. Of the 16 classical barriers on the curves, 8 were under 0.1 eV, and the rest were 0.12 to 2.3 eV. So a high barrier or a small cross-section here doesn't show that the real capture is slow."}, "known_error": "A random sample, of 69 levels of 25 defects, was repeated in HSE06 in a cell about twice as large, at one k-point. In gaps over 2 eV the levels moved by 0.3% of the gap on average, the relaxation energies by 1.5% of their mean and the barriers by 5% of theirs. In narrower gaps those were 1.3%, 7% and 27%, the last mostly in a few cases. Cross-sections typically moved under twofold, but at worst by over 10⁵ (in Ge). By the later, fuller set of those repeats, about one in nine distances between the minima, and one in seven Huang–Rhys factors, moved by 10% or more. Searching 26 crossings in all coordinates changed their barriers by about 20% of their mean, and lowered 5 by over 0.1 eV. In a small cell, VASP's HSE06 repeated 172 sums of the two relaxation energies to 0.3% of their mean in the wider gaps, and to 0.5% in the narrower. In one more it ended in another electronic state, and was 55% higher. A barrier that rests on an extended curve is rough. Searching 61 defects again, with three times the random moves, found a lower state at 7 of their 183 stable charges (4%).", "definitions": "Q is the mass-weighted distance along the straight line from the higher charge's minimum (x = 0) to the lower's (x = 1). A charge's relaxation energy is its energy at the other's structure above its own minimum. Its phonon energy is from the cell's curvature along Q about that minimum, and its Huang–Rhys factor counts the phonons in its relaxation. A barrier on the curves is the least classical energy at which the two states meet, with the carrier at its band's edge. Tunnelling or a crossing off the line can make a real activation energy far lower, and a repulsive centre's field adds to it. Marcus's is (released − λ)²/4λ, for the mean relaxation energy λ, where the two are within twofold. A capture is inverted if it releases more than the final charge's relaxation energy. Light's energies are vertical ones, between the level and that band's edge. They're given where they lie in the gap and both charges keep the carrier on the defect, and don't show that it glows. A width is at half height, for a Gaussian. It takes one vibration along the line for all those in the cell, and so is narrower than they would give wherever soft and stiff ones both take part. A cross-section is for direct capture by many phonons alone, into one final structure, and is the coefficient over √(3kT/m), with the density-of-states mass. It leaves out capture through excited or hydrogen-like states, other vibrations, Auger capture and light, so a real one can be far larger. The carrier is taken to be in its band, though many oxides trap holes by themselves. A host's atom between the sites, with an empty site beside it, has sometimes just swung aside by about 1 Å, with its bonds whole. A small v is a vacancy.", "notes_with_values_in_HSE06_unless_they_name_another_method": ["In this host HSE06 traps a hole with no defect, about 0.35 eV from its band's edge. So a defect binds one only by as much as its level is deeper than that.", "Some of these results are doubtful; see the notes after them."], "band_gap_eV": {"HSE06": 5.62, "DD-r²SCAN": 6.33, "HISS": 6.49, "r²SCAN": 4.47}, "level_above_valence_band_eV": {"HSE06": 5.11, "DD-r²SCAN": 5.53, "HISS": 5.87, "r²SCAN": 4.26}, "distance_between_the_minima_u½Å": {"HSE06": 2.14, "DD-r²SCAN": 2.22, "HISS": 2.2, "r²SCAN": 1.96}, "longest_move_of_an_atom_Å": {"HSE06": 0.19, "DD-r²SCAN": 0.2, "HISS": 0.2, "r²SCAN": 0.17}, "part_of_each_relaxation_energy_from_ions_beyond_the_cell_eV": 0.29, "states": [{"charge": 2, "net_spin_μB": 0, "structure_in_HSE06": "One H lies between the sites, with 1 O at 0.97 Å. One H lies between the sites, with 1 O at 0.97 Å. Those two atoms are 3.80 Å apart.", "relaxation_energy_eV": {"HSE06": 1.02, "DD-r²SCAN": 1.09, "HISS": 1.12, "r²SCAN": 0.89}, "phonon_energy_meV": {"HSE06": 36, "DD-r²SCAN": 37, "HISS": 38, "r²SCAN": 36}, "Huang_Rhys_factor": {"HSE06": 24.0, "DD-r²SCAN": 25.0, "HISS": 25.0, "r²SCAN": 20.0}}, {"charge": 1, "net_spin_μB": 1, "structure_in_HSE06": "One H lies between the sites, with 1 O at 0.97 Å. One H lies between the sites, with 1 O at 0.97 Å. Those two atoms are 3.81 Å apart.", "relaxation_is_a_rough_one_from_an_extended_curve_in": "HSE06, DD-r²SCAN, HISS and r²SCAN", "relaxation_energy_eV": {"HSE06": 0.82, "DD-r²SCAN": 0.73, "HISS": 0.8, "r²SCAN": 0.74}, "phonon_energy_meV": {"HSE06": 32, "DD-r²SCAN": 33, "HISS": 34, "r²SCAN": 28}, "Huang_Rhys_factor": {"HSE06": 20.0, "DD-r²SCAN": 17.0, "HISS": 19.0, "r²SCAN": 20.0}}], "electron_capture": {"reaction": "H_i–H_i(+2) + e⁻ → H_i–H_i(+1)", "centre": "attractive", "energy_released_eV": {"HSE06": 0.51, "DD-r²SCAN": 0.8, "HISS": 0.63, "r²SCAN": 0.2}, "barrier_rests_on_an_extended_curve_in": "HSE06, DD-r²SCAN, HISS and r²SCAN", "barrier_on_the_curves_eV": {"HSE06": 0.03, "DD-r²SCAN": 0.0, "HISS": 0.01}, "Marcus's_barrier_eV": {"HSE06": 0.04, "DD-r²SCAN": 0.0, "HISS": 0.03, "r²SCAN": 0.11}, "absorbed_light_that_frees_the_carrier_eV": {"HSE06": 1.53, "DD-r²SCAN": 1.89, "HISS": 1.75, "r²SCAN": 1.09}, "doubts_on_the_cross_section": "A value over 2.4e-14 cm² passes what s-wave scattering allows at 300 K, so it only shows that the capture is very fast.", "direct_multiphonon_cross_section_at_300_K_cm²": {"HSE06": 2.2e-13, "DD-r²SCAN": 8e-13, "HISS": 5.1e-13, "r²SCAN": 1.3e-14}, "its_range_among_the_hybrids_in_decades": 0.6, "in_HSE06": {"coupling_eV_per_u½Å": 0.05, "coupling_taken_at": "H_i–H_i(+1)", "Sommerfeld_factor_at_300_K": 18.0, "coefficient_at_300_K_cm³_per_s": 1.9e-06, "cross_section_cm²": {"150 K": 4.1e-13, "450 K": 1.5e-13}, "its_activation_energy_near_300_K_eV": -0.02}}, "hole_capture": {"reaction": "H_i–H_i(+1) + h⁺ → H_i–H_i(+2)", "centre": "repulsive", "energy_released_eV": {"HSE06": 5.11, "DD-r²SCAN": 5.53, "HISS": 5.87, "r²SCAN": 4.26}, "barrier_on_the_curves_eV": {"HSE06": "over 2.5", "DD-r²SCAN": "over 2.5", "HISS": "over 2.5", "r²SCAN": "over 2.5"}, "Marcus's_barrier_eV": {"HSE06": "over 2.5", "DD-r²SCAN": "over 2.5", "HISS": "over 2.5", "r²SCAN": "over 2.5"}, "emitted_light_eV": {"HSE06": 4.09, "DD-r²SCAN": 4.44, "HISS": 4.75, "r²SCAN": 3.38}, "its_width_at_0_K_eV": {"HSE06": 0.55, "DD-r²SCAN": 0.56, "HISS": 0.57, "r²SCAN": 0.53}, "doubts_on_the_cross_section": "In HSE06 the capture releases over three times its relaxation energy, where one vibration gives far too little, and other routes usually take over.", "direct_multiphonon_cross_section_at_300_K_cm²": {"HSE06": "under 1e-24", "DD-r²SCAN": "under 1e-24", "HISS": "under 1e-24", "r²SCAN": "under 1e-24"}, "in_HSE06": {"coupling_eV_per_u½Å": 0.022, "coupling_taken_at": "H_i–H_i(+1)", "Sommerfeld_factor_at_300_K": 0.016}}, "agreement_between_methods": {"the_level_lies": {"in the gap's upper half": "HSE06, DD-r²SCAN, HISS and r²SCAN"}, "the_lower_barrier_on_the_curves_is": {"the electron's": "HSE06, DD-r²SCAN, HISS and r²SCAN"}, "the_electron's_capture_is": {"not inverted": "HSE06, HISS and r²SCAN", "inverted": "DD-r²SCAN"}, "the_hole's_capture_is": {"inverted": "HSE06, DD-r²SCAN, HISS and r²SCAN"}, "range_of_λ_among_the_hybrids_as_percent_of_its_mean": 6}, "atoms_in_HSE06": {"orbital_that_takes_the_carrier": "By Löwdin's projections at x = 0.5 and one k-point, which can make like atoms differ, it has 30% on Zr2 (mostly d), 29% on Zr3 (mostly d) and 8% on Hf3 (mostly d), and 53% on the half of the atoms that is furthest from the defect.", "bonds_and_near_distances_that_change_most_Å_from_+2_to_+1": ["Zr2–Zr3 3.48 → 3.33", "O9–Hf2 2.214 → 2.090", "Zr3–O11 2.273 → 2.377", "O13–Zr3 2.013 → 2.086", "Zr2–O6 2.159 → 2.221", "Zr3–O10 2.134 → 2.188", "Zr3–O12 2.143 → 2.197"], "columns": "atom | place at x = 0, in Å from the defect's middle | move to x = 1, in Å | moments at x = 0 and 1, in μB | Bader charges likewise", "nearest_atoms": ["H1 | 1.40 0.02 1.28 | 0.00 -0.05 0.02 | 0.00 0.00 | 0.58 0.57", "H2 | -1.40 -0.02 -1.28 | 0.00 0.06 0.01 | 0.00 0.00 | 0.59 0.58", "O1 | 0.69 0.57 0.93 | 0.02 -0.04 0.02 | 0.00 0.00 | -1.32 -1.31", "O2 | -0.68 0.54 -1.61 | 0.02 0.02 -0.01 | 0.00 0.01 | -1.32 -1.32", "O3 | -2.48 -1.36 -2.24 | 0.00 0.00 0.00 | 0.00 0.00 | -1.39 -1.40", "O4 | 2.50 -1.38 0.29 | 0.00 -0.01 -0.01 | 0.00 0.00 | -1.39 -1.39", "O5 | 3.20 1.28 0.84 | 0.01 -0.02 -0.01 | 0.00 0.00 | -1.38 -1.39", "O6 | -3.21 1.30 -1.69 | 0.00 0.01 -0.01 | 0.00 0.00 | -1.37 -1.38", "Hf1 | -1.16 -0.47 -3.66 | 0.01 0.01 0.01 | 0.00 0.00 | 2.77 2.77", "Zr1 | 1.24 -0.52 -1.09 | 0.00 0.01 0.01 | 0.00 0.00 | 2.72 2.72", "Hf2 | 1.53 2.44 1.60 | 0.03 -0.02 0.01 | 0.00 0.03 | 2.78 2.76", "O7 | 2.73 -1.39 2.81 | 0.00 0.00 -0.01 | 0.00 0.00 | -1.39 -1.39", "Zr2 | -1.53 2.44 -0.95 | 0.04 0.06 0.02 | 0.00 0.26 | 2.74 2.56", "O8 | -2.75 -1.40 0.30 | -0.02 -0.01 0.01 | 0.00 0.00 | -1.39 -1.40", "O9 | -0.07 3.26 0.32 | 0.08 -0.14 0.08 | 0.00 0.05 | -1.39 -1.43", "O10 | 2.56 3.69 0.28 | 0.04 0.00 0.01 | 0.00 0.01 | -1.38 -1.39", "Zr3 | 1.15 4.65 -1.00 | -0.09 -0.03 0.05 | 0.00 0.30 | 2.75 2.54", "O11 | 2.72 3.61 -2.26 | 0.01 -0.03 -0.02 | 0.00 0.00 | -1.38 -1.38", "Hf3 | -1.14 4.67 1.59 | 0.01 -0.03 -0.03 | 0.00 0.11 | 2.79 2.72", "O12 | -0.63 5.62 -1.71 | 0.02 0.12 -0.14 | 0.00 0.04 | -1.37 -1.38", "O13 | 2.01 6.32 -1.73 | -0.01 0.00 0.01 | 0.00 0.01 | -1.36 -1.37"]}, "curves_in_HSE06": {"columns": "x | Q in u½Å | the cell's energy in eV above its own minimum, of H_i–H_i(+2) | of H_i–H_i(+1). Brackets mark a point that the curve leaves out, as one charge's electrons are changing their state there or before it, and a dash one that wasn't obtained.", "points": ["-1.87 | -4.01 | 2.607 | (2.779)", "-1.38 | -2.96 | 1.404 | (1.612)", "-0.91 | -1.94 | 0.601 | (0.841)", "-0.44 | -0.94 | 0.140 | (0.403)", "0.00 | 0.00 | 0.000 | (0.263)", "0.25 | 0.54 | 0.046 | (0.236)", "0.50 | 1.07 | 0.183 | 0.125", "0.75 | 1.61 | 0.412 | 0.034", "1.00 | 2.14 | 0.734 | 0.000", "1.52 | 3.25 | 1.691 | 0.166", "1.97 | 4.22 | 2.864 | 0.617", "2.44 | 5.22 | 4.390 | 1.411", "2.92 | 6.26 | 6.310 | 2.609"]}, "host_crystal": {"primitive_cell_Å": ["0.0000 5.0511 0.0000", "-0.0077 0.0000 5.0781", "5.2654 0.0000 -0.0080"], "supercell_matrix": [[-2, 1, -1], [1, -2, -1], [-1, -2, 1]], "nearest_image_Å": 12.5, "means_over_directions_in_r²SCAN": {"optical_permittivity": 4.88, "static_permittivity": 23.6, "mean_longitudinal_optical_phonon_meV": 83}, "masses_of_one_band_and_valley_in_HSE06": {"electron": {"density_of_states": 1.8, "harmonic_mean": 1.8}, "hole": {"density_of_states": 2.5, "harmonic_mean": 1.7}}}, "notes_on_the_results": {"notes_with_values_in_HSE06_unless_they_name_another_method": ["H_i–H_i(+1) is never the lowest charge (a negative U), by at least 1.29 eV: +2 and 0 are equal at 3.81 eV from the valence band's edge.", "In the search for starts this pair at +2 lay above its separated parts at every Fermi level, so there it isn't bound, and would last only while they can't move.", "The carrier lies on a few of the host's atoms, with much of it far from the defect. So this is probably the host's own polaron, held at most by the defect's charge and strain."]}, "run_times": ["HSE06 relaxation and search for lower electronic states in our DFT code, 3 runs (146 atoms): 27 to 38 s each on one H100.", "HSE06 in our DFT code: both charges' relaxations, the points of both curves, and the searches for lower electronic states (146 atoms): 307 s on one H100.", "HSE06 relaxation of the perfect supercell, and band edges in the primitive cell, in our DFT code (144 atoms): 24 s on one H200.", "HSE06 electron–phonon couplings with the band edges in our DFT code (146 atoms): 130 s on one H100.", "DD-r²SCAN in our DFT code: both charges' relaxations, the points of both curves, and the searches for lower electronic states (146 atoms): 259 s on one H100.", "DD-r²SCAN relaxation of the perfect supercell, and band edges in the primitive cell, in our DFT code (144 atoms): 24 s on one H200.", "HISS in our DFT code: both charges' relaxations, the points of both curves, and the searches for lower electronic states (146 atoms): 290 s on one H100.", "HISS relaxation of the perfect supercell, and band edges in the primitive cell, in our DFT code (144 atoms): 34 s on one H200.", "r²SCAN in our DFT code: both charges' relaxations, the points of both curves, and the searches for lower electronic states (146 atoms): 1,300 s on 32 vCPUs (AMD EPYC 9755).", "r²SCAN relaxation of the perfect supercell, and band edges in the primitive cell, in our DFT code (144 atoms): 17 s on 32 vCPUs (AMD EPYC)."]}